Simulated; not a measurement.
{"formula": "Sr5Tl3", "space_group": "I4/mcm", "property": "magnetic ground state among collinear orders", "method": {"name": "r²SCAN", "program": "dft", "known_error": "On metals with no moment on V to Ni or in an f shell in our tests, it told rightly whether a magnet has a net moment or is an antiferromagnet in 4 of 7, gave moments to 7 of 18 that have no magnetic order, and made weak magnets' moments several times too large. Its competing phases and elements may have used one too. Put on one zero, their energies agreed within 0.13 meV per atom in nine of ten, but about one magnetic run in fifty ended in another state."}, "notes": ["The moments are spins alone, and a site's is that within a sphere whose radius is about 0.4 of its atom's shortest bond.", "A label such as Sr1 counts that element's sites, in the structure's order.", "The values with spin–orbit coupling rest on a further run, with no atom moved and the spins started along c. All the others leave it out.", "r²SCAN can give a metal moments that are too large, or that the real one lacks, and can choose the wrong order."], "caution": "Some of these results are doubtful; see the notes after them.", "structure": {"cell": {"a": 8.864, "c": 16.023}, "sites": [["Sr", "4c", 0, 0, 0], ["Sr", "16l", 0.1726, 0.6726, 0.1441], ["Tl", "4a", 0, 0, 0.25], ["Tl", "8h", 0.3782, 0.8782, 0]], "relaxed_in": "r²SCAN", "starting_structure": "a calculated one from the Materials Project"}, "values": {"magnetic_order": "antiferromagnetic", "kind_of_order_is_decided_in_this_method": true, "net_moment_μB_per_formula_unit": 0.0, "site_moments_μB": {"Sr1": [0.08, -0.08, 0.0], "Sr2": 0.0, "Tl1": [0.2, -0.2], "Tl2": [0.17, -0.17, 0.07, -0.07]}, "with_spin_orbit": {"sizes_of_spin_moments_μB": {"Tl": 0.1}}, "without_it_on_the_same_k_points": {"sizes_of_spin_moments_μB": {"Tl": {"from": 0.07, "to": 0.19}}}, "list_of_orders": [{"order": "the ground state's order (spins opposed in all of the Tl2–Tl2 pairs at 3.00 Å, 1/4 of the Tl1–Tl2 pairs at 5.36 Å and half of the Tl1–Tl1 pairs at 6.23 Å)", "energy_meV_per_magnetic_atom": -16.1}, {"order": "spins opposed in all of the Tl2–Tl2 pairs at 3.00 Å, none of the Tl1–Tl2 pairs at 5.36 Å and half of the Tl1–Tl1 pairs at 6.23 Å", "energy_meV_per_magnetic_atom": -7.4}, {"order": "parallel spins (0.2 μB on only 1/3 of the Tl)", "energy_meV_per_magnetic_atom": 0}]}, "ground_state": {"method": "r²SCAN", "program": "dft", "energy_above_hull_meV_per_atom": 17}, "notes_on_the_results": {"notes": ["By their coarse meshes of k-points, the list's energies can be several meV off.", "Spins are opposed in all of the Tl2–Tl2 pairs at 3.05 Å.", "This is the lowest state found from eight collinear starts. The list's distances and energies, per magnetic atom, are from rougher runs with fewer k-points, on the structure relaxed from parallel spins. With the two compared states relaxed and with the full k-points, this state lies 15.6 meV per magnetic atom below parallel spins. The list leaves out further states, from +0.4 up. The atoms that count as magnetic here are 2/3 of the Tl.", "In its magnetic order, a distortion strains the crystal by up to 0.5% and shifts atoms by up to 0.02 Å, which is averaged out in the structure that is given.", "Spin–orbit coupling takes the ground state's density of states at the Fermi level from 0.61 to 0.85 per eV per atom. So large a change may come from a sharp peak, and is then unreliable."]}}